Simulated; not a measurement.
{"formula": "ZnMoTeO6", "space_group": "P2_12_12", "property": "second-order optical susceptibility", "method": {"name": "r²SCAN perturbation theory to third order, for the electrons at low frequency with the ions held, on the structure from r²SCAN+rVV10", "program": "The DFT code, with our own scripts for the figures over directions", "known_error": "In our tests on 17 crystals with gaps over 1.5 eV in r²SCAN, a main entry was typically 15% from the one measured with infrared light and at worst 3 times it, in NaNO₂, and small entries were far rougher."}, "notes": ["The response has local fields but no excitons, and keeps r²SCAN's own gap, which is about 3.4 eV on its k-mesh, though a mesh can miss the band edges.", "d is half of χ⁽²⁾, in Voigt's notation with x, y and z along a, b and c. Symmetry, and Kleinman's at low frequency, gives the entries that aren't listed, and all change sign in the inverted crystal.", "A powder's d is Kurtz and Perry's root mean square over orientations, which ignores phase matching. The largest d is a size, without its sign.", "Miller's ratio is the powder's d over the cube of the mean linear susceptibility.", "r²SCAN can make the gap of an oxide of Zn far too narrow and the electrons' response too large, as in our tests it made ZnO's d₃₃ three times what Zu et al. (arXiv:2304.14532) measured.", "The values leave out spin–orbit coupling.", "The remaining notes are on the crystal's structure and ground state.", "In a wide-gap oxide of Ti, V, Nb, Ta, Mo or W, the gap in r²SCAN+rVV10 is typically 0 to 15% below the measured edge of absorption, by our tests."], "values": {"powder_d_pm_per_V": 5.37, "largest_d_with_pump_and_harmonic_polarised_alike_pm_per_V": 7.34, "light_polarised_for_that_d": "at θ = 55° from z and φ = 45° from x", "d_pm_per_V": {"d14": 6.36}, "refractive_indices_for_light_polarised": {"along a": 2.206, "along b": 2.256, "along c": 1.972}, "miller_ratio_pm_per_V": 0.114}, "structure": {"cell": {"a": 5.019, "b": 5.241, "c": 8.812}, "sites": [["Zn", "2a", 0, 0, 0.0237], ["Mo", "2b", 0, 0.5, 0.6892], ["Te", "2b", 0, 0.5, 0.2478], ["O", "4c", 0.1523, 0.2845, 0.5721], ["O", "4c", 0.2238, 0.6745, 0.1072], ["O", "4c", 0.2367, 0.1772, 0.2068]], "relaxed_in": "r²SCAN+rVV10", "starting_structure": "a measured one from the Crystallography Open Database"}, "ground_state": {"method": "r²SCAN+rVV10", "program": "dft", "energy_above_hull_meV_per_atom": 13, "magnetic_order": "none"}, "run_times": {"this_property": ["r²SCAN DFPT Raman tensors and χ⁽²⁾ with their ground state (18 atoms, 18 k-points, 48-point k-mesh for the density and further k-points of its own for the field's response): 70 s on 16 vCPUs (AMD EPYC)."]}}